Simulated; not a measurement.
{"formula": "SrZn2GaAl", "space_group": "Imm2", "property": "optical response and colour of a metal", "method": {"name": "r²SCAN", "program": "dft", "known_error": "In our tests on 21 metals, its reflectance near 633 nm missed the measured one by 4 percentage points in the median, but by 19 to 28 in copper, TiN and AuAl₂, and in an earlier test by 38 in VN."}, "notes": ["The spectrum is that of independent particles, without local fields or spin–orbit coupling. The free electrons' damping isn't calculated, but taken as 0.1 eV. The transitions between bands are smeared by 0.1 eV, and their lifetimes, which would smooth peaks and dips, are left out.", "A reflectance is a flat surface's at normal incidence, and the colour is that of its mirror reflection in daylight. They and ε are means over polarisations. The film is free-standing and has that mean ε, and the sunlight is AM1.5G. The sphere is far smaller than the wavelength, and a value for a range is a mean over photon energy. The dip is the lowest clear local minimum from 390 to 750 nm, and its place is only rough.", "The lowest plasmon is taken as the first energy at which ε₁ rises through zero with an ε₂ under 2, or under 5 if that zero is sharp. The strongest peak of energy loss can lie far higher. Over 8 eV ε₁ often grazes zero, so the plasmon can be many eV wide, and another zero could have counted. Its energy hasn't been tested against measurement."], "values": {"unscreened_plasma_energy_of_free_electrons_eV": 5.68, "least_unscreened_plasma_energy_over_polarisations_eV": 5.59, "polarisation_of_plasmon_and_onset": "none, as they are those of the mean ε", "lowest_plasmon_eV": 12.36, "interband_onset_eV": null, "reflectance_percent": {"450 nm": 57, "550 nm": 56, "633 nm": 48, "650 nm": 46}, "permittivity_at_633_nm": {"ε1": 5.9, "ε2": 18}, "dip_in_reflectance": {"wavelength_nm": 660, "reflectance_percent": 46}, "interband_ε2": {"0.5 eV": 29, "0.75 eV": 21, "1 eV": 17, "1.25 eV": 15, "1.5 eV": 16, "2 eV": 19, "3 eV": 15, "5 eV": 4.7}, "colour_CIELAB": {"L*": 79, "a*": -6, "b*": -2, "C*": 6}, "sunlight_absorbed_by_an_opaque_piece_percent": 40, "daylight_through_a_10_nm_film_percent": 19, "width_of_hyperbolic_range_eV": 0.0, "absorption_of_a_small_sphere_in_water_um2_per_um3": {"400 to 700 nm": 14, "700 to 1350 nm": 7.7}, "mean_interband_ε2_from_800_to_2500_nm": 18}, "structure": {"cell": {"a": 4.269, "b": 4.291, "c": 11.053}, "sites": [["Sr", "2a", 0, 0, 0], ["Zn", "2a", 0, 0, 0.3833], ["Zn", "2b", 0, 0.5, 0.75], ["Ga", "2a", 0, 0, 0.6148], ["Al", "2b", 0, 0.5, 0.2507]], "relaxed_in": "r²SCAN", "starting_structure": "a calculated one from the Alexandria database"}, "ground_state": {"method": "r²SCAN", "program": "dft", "energy_above_hull_meV_per_atom": 9, "magnetic_order": "none"}, "notes_on_the_results": {"notes": ["The free electrons' plasma energy is 5.68 eV (5.6 along a, 5.6 along b and 5.8 along c). The mean ε₁ first rises through zero at 1.55 eV, but with an ε₂ of 17 that is too damped to count as a plasmon. The lowest zero that is sharp, or has little loss, is the plasmon at 12.36 eV.", "Up to 8 eV, the mean ε₂ of the transitions between bands has a local peak of 24 at 2.3 eV. It is already over 1 at 0.3 eV, the lowest energy that is looked at, so no onset is given. A clear window, in which it stays under 1 just above the plasmon, is looked for only where the plasmon lies under 5 eV.", "At 633 nm, depending on the polarisation, it reflects 50% along a, 51% along b and 42% along c, a contrast of 9 points.", "Between 0.5 and 5 eV, a small sphere of it in water absorbs with its most prominent peak at 1.67 eV, where its cross-section for each volume is 11 μm² per μm³ and ε is −1.5 + 9.2i for the polarisation that absorbs most. By 5 eV that cross-section has risen further, to 97. The sphere's plasmon needs ε₁ near −3.5 and a small ε₂.", "From 1.32 eV to 1.71 eV, ε₁ is negative for one polarisation and positive for another, and that is the widest of several such stretches. But to count as hyperbolic it has to be larger in size than ε₂ in both, and no such range is 0.05 eV wide. Within that stretch it comes nearest at 1.56 eV, where ε is 3.9 + 20i along a, 1.5 + 22i along b and −5.1 + 9.7i along c."]}, "run_times": {"this_property": ["r²SCAN single point with independent-particle optics (5 atoms, 576 k-points, 61 bands, k·p interpolation between the k-points): 55 s on 4 vCPUs (AMD EPYC)."]}}